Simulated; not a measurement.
{"formula": "C4H14Li2O12P4", "space_group": "C2/c", "property": "band gap under pressure", "method": {"name": "r²SCAN+rVV10, from cells of slightly less and more volume with the shape and atoms relaxed, at 0 K", "program": "dft", "known_error": "In our tests of r²SCAN on nine mostly stiff crystals without moments, the gap's dE/d ln V was on average 1.0 eV from the measured one and its dE/dP 7 meV per GPa, though a soft crystal's error per GPa can be many times that."}, "notes": ["The remaining notes are on the crystal's structure and ground state.", "Another structure of this formula may hold other molecules, as an isomer does, and then isn't a form of the same compound.", "The gap in r²SCAN+rVV10 is typically 20 to 30% too narrow, by our tests."], "caution": "Some of these results are doubtful; see the notes after them.", "values": {"gap_slope_with_pressure_meV_per_GPa": 57.4, "gap_slope_with_log_volume_eV": -1.17, "least_direct_gap_slope_with_log_volume_eV": -1.56, "hydrostatic_bulk_modulus_GPa": 20.4}, "structure": {"cell": {"a": 16.465, "b": 8.95, "c": 4.763, "beta": 107.18}, "sites": [["Li", "4e", 0, 0.0046, 0.25], ["H", "4e", 0, 0.6451, 0.25], ["H", "8f", 0.1134, 0.3475, 0.4699], ["H", "8f", 0.2017, 0.132, 0.7775], ["H", "8f", 0.246, 0.1013, 0.1584], ["C", "8f", 0.2186, 0.1862, 0.9927], ["P", "8f", 0.1207, 0.2448, 0.0499], ["O", "8f", 0.0664, 0.113, 0.0712], ["O", "8f", 0.076, 0.3512, 0.7956], ["O", "8f", 0.1517, 0.3341, 0.3478]], "relaxed_in": "r²SCAN+rVV10", "starting_structure": "a measured one from the Crystallography Open Database"}, "ground_state": {"method": "r²SCAN+rVV10", "program": "dft", "energy_above_hull_meV_per_atom": 44, "band_gap_eV": 6.26, "magnetic_order": "none"}, "notes_on_the_results": {"notes": ["With 2% less and more volume (steps of 0.02 in ln V), and the shape and atoms relaxed, the pressure changes by +0.45 and −0.36 GPa, which is a bulk modulus of 20.4 GPa. Each 1% of volume changes a by −0.04%, b by 0.69% and c by 0.25%, and the angles too.", "The r²SCAN+rVV10 gap changes by +27 meV when squeezed and by −20 meV when stretched, so dE/d ln V is −1.17 eV and dE/dP is 57.4 meV per GPa.", "The least direct gap changes by +35 meV when squeezed and by −27 meV when stretched, so its dE/d ln V is −1.56 eV and its dE/dP is 76.2 meV per GPa.", "Its elastic constants didn't settle whether the structure is mechanically stable, and these results are for it with its symmetry kept.", "The remaining notes are on the crystal's structure and ground state.", "The crystal's relaxation moved far from the starting structure.", "Its cell's c ends 12% shorter than in the measured structure from which it began, which is beyond the usual error.", "Another structure of this formula, in space group C2/c too but with its atoms arranged differently, lies 16 meV per atom below the crystal."]}, "run_times": {"this_property": ["r²SCAN+rVV10 relaxation in a fixed cell, 9 runs (36 atoms, 135 k-points): from 13 s (2 steps) to 39 s (7 steps) on 16 vCPUs (AMD EPYC), summing to 3.8 min.", "r²SCAN+rVV10 single point with band energies, 3 runs (36 atoms, 40 k-points, bands at 48 k-points): 9 to 11 s each on 16 vCPUs (AMD EPYC), summing to 30 s.", "Together these used 68 vCPU-minutes."]}}